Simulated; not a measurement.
{"material": "amorphous As₄₄In₁₈S₃₈", "nominal_atomic_percent": {"As": 44.0, "In": 18.0, "S": 38.0}, "how_its_cells_were_made": "A learned potential (a NEP) cooled 6 melts of about 100 atoms (starting temperature 1200 K) at 0.7 K/ps, under 0.3 GPa, and another, PET-MAD, annealed them. VASP, in r²SCAN+rVV10 without spin, then relaxed each glass's atoms and volume at 0 K. The melts were cooled under a load, which was chosen to bring six trial glasses near their measured densities. So fast a quench leaves more disorder than a real glass has, and the composition may really crystallise or unmix.", "cell": "Number 1 of 6. One cell's values scatter about the glass's.", "atoms_in_the_cell": {"As": 44, "In": 18, "S": 38}, "structure": {"method": "A learned potential's quench, last relaxed in r²SCAN+rVV10 by our DFT code.", "cubic_cell_side_angstrom": 13.487, "positions_angstrom": {"As": [[6.93, 4.0, 7.74], [10.0, 2.84, 12.72], [3.01, 6.34, 0.98], [9.65, 6.76, 0.07], [0.79, 12.98, 0.4], [3.09, 12.97, 4.26], [5.79, 2.05, 5.68], [8.83, 1.18, 8.63], [5.39, 13.05, 5.35], [3.4, 8.03, 2.79], [11.54, 1.11, 6.27], [12.67, 3.31, 6.45], [8.55, 5.9, 10.57], [7.88, 2.15, 11.61], [7.49, 8.2, 3.07], [6.93, 2.51, 3.52], [1.31, 2.27, 5.64], [8.33, 11.32, 5.91], [10.48, 12.86, 9.37], [5.23, 5.25, 1.42], [5.47, 6.76, 3.35], [6.99, 4.44, 11.86], [1.43, 0.93, 12.0], [1.26, 1.55, 1.82], [4.68, 3.26, 2.77], [6.58, 9.54, 6.08], [9.41, 1.68, 1.36], [8.53, 4.57, 0.35], [10.73, 12.52, 3.17], [0.46, 0.53, 4.02], [6.33, 12.84, 0.52], [7.88, 4.66, 4.3], [7.68, 8.23, 0.59], [5.9, 10.01, 3.68], [1.97, 6.85, 4.54], [11.62, 1.27, 3.83], [7.17, 12.17, 3.81], [9.12, 1.53, 6.2], [10.11, 9.82, 4.81], [4.12, 3.86, 5.11], [9.04, 4.0, 6.44], [5.99, 5.36, 5.76], [3.74, 2.06, 11.77], [7.09, 1.72, 0.47]], "In": [[4.92, 9.27, 11.91], [9.68, 10.17, 11.39], [4.48, 10.91, 7.03], [2.16, 0.97, 8.0], [11.62, 9.62, 0.96], [0.0, 9.1, 11.44], [11.86, 6.6, 5.35], [0.63, 10.31, 4.77], [2.27, 4.63, 9.97], [13.1, 6.3, 1.2], [1.8, 7.91, 8.3], [2.19, 11.49, 9.9], [5.1, 6.95, 9.23], [6.97, 12.22, 10.4], [0.14, 3.27, 12.43], [11.51, 9.05, 8.08], [12.27, 5.77, 10.02], [3.06, 11.6, 0.74]], "S": [[12.91, 6.85, 7.61], [4.89, 9.86, 0.8], [9.28, 12.8, 11.33], [12.22, 5.29, 12.61], [2.7, 4.03, 12.42], [7.12, 9.74, 10.66], [0.7, 0.07, 10.05], [2.67, 10.97, 3.28], [12.59, 11.3, 2.6], [12.08, 4.33, 4.5], [7.41, 6.21, 8.53], [0.36, 8.55, 0.48], [4.48, 0.03, 1.63], [4.0, 12.69, 8.83], [1.53, 5.09, 2.17], [6.95, 0.04, 8.35], [3.75, 2.52, 9.54], [10.33, 13.13, 1.03], [12.84, 2.57, 1.24], [4.04, 9.2, 8.95], [11.12, 8.11, 10.42], [2.41, 8.68, 5.93], [9.69, 10.83, 8.76], [2.46, 10.25, 11.94], [4.92, 6.84, 11.64], [9.86, 7.96, 6.15], [2.13, 12.04, 6.21], [3.29, 5.73, 7.98], [1.14, 6.95, 10.58], [0.01, 7.87, 3.84], [9.08, 10.01, 0.48], [0.04, 3.54, 9.76], [10.06, 4.49, 9.79], [11.91, 10.68, 6.05], [5.22, 12.85, 12.01], [12.0, 10.95, 12.23], [10.82, 7.06, 2.03], [0.39, 10.04, 8.92]]}}, "density": {"method": "The volume that VASP's r²SCAN+rVV10 gave after the learned potential's quench.", "known_error": "It was about 4% under the measured density in 32 chalcogenide glasses and films.", "g_per_cm3": 4.46}, "thermal_conductivity": {"method": "Calculated by the harmonic theory of Allen and Feldman, in r²SCAN+rVV10 without spin, by our plane-wave PAW DFT code. That relaxed the cell's atoms again at its volume, to 0.003 eV/Å, and found its force constants by perturbation theory, at 300 eV and Γ. They were interpolated to 4×4×4 wavevectors, with the long-ranged forces of the Born charges. A mode's diffusivity sums its couplings to the others by the heat flux, and we gave that sum's delta function a Gaussian's standard deviation of 0.58 meV, which is four spacings of the lower half of the modes. The modes have Bose–Einstein statistics, and the structure is frozen at every temperature. Anharmonicity, the long free paths of sound waves, any electrons' heat and a film's interfaces are left out.", "known_error": "It usually reads low, and it failed its check on changes. For about 35 chalcogenide glasses and films at room temperature, it gave a median of about 0.75 of the measured value, and 0.6 to 1.15 for eight in ten. Most bulk selenides read about 0.7, as did Ge₂Sb₂Te₅, the best-measured film, while one laboratory's films and two Te-rich glasses mostly read high. It followed the changes among bulk Ge–Ga–Se glasses, but among like tellurides it did worse than assuming none. Other temperatures are unchecked, and many such glasses soften or crystallise below 600 K.", "at_300_k_w_per_m_k": 0.239, "along_x_y_and_z_at_300_k_w_per_m_k": [0.223, 0.259, 0.235], "by_temperature_w_per_m_k": {"100 K": 0.196, "150 K": 0.219, "200 K": 0.23, "250 K": 0.236, "300 K": 0.239, "400 K": 0.243, "500 K": 0.244, "600 K": 0.245}}, "dielectric_response": {"method": "Perturbation theory in r²SCAN+rVV10 by our DFT code, on one shifted k-point, with the ions' part from the harmonic modes at Γ. One soft mode can dominate that part in a cell.", "known_error": "These weren't checked against measurements, and defect levels in a quenched cell's gap can inflate them. In 99 chalcogenide cells the electronic constant was a median 6% above that of a method in VASP, and the static one 9%. In this cell, the program warned that the k-points may be too few for this response.", "electronic_dielectric_constant": 10.1, "static_dielectric_constant": 16.4, "mean_born_charges_e": {"As": 0.43, "In": 3.49, "S": -2.15}}, "run_times": ["r²SCAN+rVV10 relaxation, perturbation theory with a field and Allen–Feldman sums in our DFT code (100 atoms): 610 s on 16 vCPUs (AMD EPYC)."]}